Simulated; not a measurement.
{"reaction": "[Co(H₂O)₆]³⁺ + C₄H₄O₆²⁻ ⇌ [Co(C₄H₄O₆)(H₂O)₄]⁺ + 2 H₂O", "what": "Binding of C₄H₄O₆²⁻, to give Co(III) with 1 × L-tartrate, at a net charge of +1", "ligand": {"name": "L-tartrate", "as_a_neutral_molecule": "C₄H₆O₆", "SMILES_without_its_movable_protons,_and_with_its_donors_numbered": "[O-:2]C(=[O:3])[C@H]([O-:1])[C@@H]([O-:6])C([O-:4])=[O:5]"}, "about": "An equilibrium in water at 25 °C and infinite dilution, of the sort that decides what wet etches, cleans and polishes dissolve and keep in solution. A complex here has one central atom, and is given in its lowest form found, with whatever number of bound waters that has. Ions and ligands are crossed to fill series, so many of these species would really precipitate, polymerise or react further, or form too slowly to be seen, and none of that is considered.", "series": ["Binding of C₄H₄O₆²⁻, to give M(III) with 1 × L-tartrate, at a net charge of +1", "Binding of L, with a charge of −2, to give Co(III) with 1 × L, at a net charge of +1", "Binding of C₄H₄O₆²⁻, to give Co(III) with n × L-tartrate, at a net charge of +3 − 2n"], "method": {"solvent": "There are two models of the water, both inside a continuum. The fuller one gives each solute 12 explicit outer waters, beyond any that are bound to its centre. The other has no outer waters. The continuum has no hydrogen bonds, and hydrates small or highly charged ions too weakly, so without outer waters a reaction that neutralises charge is often too favourable by many powers of ten.", "structures": "The learned potential OrbMol-v2, with a cheap continuum and corrections from DFT, searched the number of bound waters, the donors, the protons' places, the shape and the conformation. The lowest forms were then relaxed in B3LYP-D4 by PySCF, in C-PCM water with SMD's radii, with def2-SVP on H to F, def2-TZVP on heavier atoms (less the main groups' f functions), and diffuse functions on N, chalcogens and halogens. They were ranked by their free energy in ωB97M-V, the main method, less 8 kJ/mol for each bound water, which is our estimate of its gain from outer waters. The lowest was given outer waters, as were any close second and any likely form with one or two more bound waters, which may last only among outer ones. The lowest of those was then taken, by that method and the potential's vibrations, or by DFT's own where those were in doubt. It's used in every method. The model with no outer waters uses the form from which that cluster was begun, which needn't be its own lowest. Except under its clusters, a species is described below as it is with no outer waters.", "outer_waters": "The learned potential searched about 250 arrangements of the outer waters on that form, and B3LYP-D4 relaxed the whole of the likeliest cluster in which the solute keeps its protons and ligands. Its vibrations are from one-sided differences of DFT's forces, less the potential's estimate of their anharmonic error. A solute X has the chemical potential of X(H₂O)₁₂, less that of (H₂O)₁₂ at a twelfth of the liquid's concentration. One minimum so stands for the liquid's many arrangements. Bound waters may come off as it relaxes, which leaves more than 12 outer ones, and those further ones are subtracted at water's own chemical potential. The solute's conformation isn't searched again among the waters, so it may keep an inner hydrogen bond that they would really open. A free ligand, or an ion with only water's ligands, usually has the mean of two or three independent searches. Any CCSD(T) value with outer waters is ωB97M-V's, plus what CCSD(T) changes in the reaction without them, in which each proton is for this counted as H₃O⁺ less H₂O. There is none if a species has another form among the waters.", "free_energies": "All methods share the terms for nuclear motion: a rigid rotor with B3LYP-D4's unscaled harmonic vibrations, from differences of its forces, with Grimme's free-rotor entropy for modes under about 100 cm⁻¹. Small imaginary wavenumbers, which waters' nearly free turns often give, count as real. The terms include the spin's multiplicity and the symmetry number, which for a complex and its clusters is that of its donors on the nearest ideal polyhedron, halved if it's chiral and its ligand isn't. A linear complex has the whole molecule's, if that is larger. Other forms, conformers and orbital degeneracy aren't counted. Solutes are at 1 mol/L, and water is the pure liquid.", "stand_ins": "So it searched again, with a closed-shell element standing in for the centre, for the forms of [Co(C₄H₄O₆)(H₂O)₄]⁺. DFT relaxed both results with the real element, and the second was taken if it was clearly lower or a new form.", "energies": "Final energies are single points by PySCF, in the def2-TZVPD basis with density fitting, in SMD's continuum of water at 25 °C, with SMD18's radii for Br and I and at least 2 Å for each metal. Elements past Kr have def2's scalar-relativistic core potentials, and there is no other relativity, no spin–orbit coupling and no counterpoise correction. The second continuum is C-PCM, with 1.2 times the van der Waals radii (1.32 Å for H, and at least 2.4 Å for metals) and no surface tensions. The values in a vacuum are on the same structures. There most ions with two or more negative charges don't bind their last electrons, which only the basis holds in.", "water": "With outer waters, a water molecule's chemical potential is the step from (H₂O)₁₂ to (H₂O)₁₃, by the means of about 16 searches of each. Without them, it's that of one molecule in the continuum, at 55.34 mol/L.", "properties": "Charges, spins and Wiberg's bond orders are of ωB97M-V's orbitals in SMD, in intrinsic atomic orbitals that are built on the free atoms' Hartree–Fock orbitals. The frontier levels are that calculation's too, where the lowest empty one is often a diffuse state, and the dipole is about the centre of mass.", "tests": "Of 464 species that were searched again with twice the starts, 13 came out over 14 kJ/mol lower with outer waters, which is 2.5 powers of ten in a constant, and 13 as much higher. The largest fall was 25 kJ/mol. Of 925 searches of outer waters on ions that had several, 1 ended over 25 kJ/mol above their middle one, or the lower of two. Such a stray is left out, but wouldn't be noticed in a complex with a ligand, which nearly always has only one. In 189 reactions with no outer waters, ωB97M-V/def2-QZVPPD was 2.9 kJ/mol from the main method on average (4.2% of their free energies' mean size). In 189 reactions with no outer waters, ωB97M-V by Psi4 was 0.9 kJ/mol from the main method on average (1.3% of their free energies' mean size).", "runs": "The runs below include those on rival forms, whose warnings needn't apply to the forms that are used."}, "results": [{"model": "with 12 outer waters", "equation": "[Co(H₂O)₆]³⁺ + C₄H₄O₆²⁻ ⇌ [Co(C₄H₄O₆)(H₂O)₄]⁺ + 2 H₂O", "known_error": "Against 553 binding constants that were measured, or follow from measured constants, ωB97M-V's values with 12 outer waters were 2.5 powers of ten off on average (50% of their mean size), with a mean error of +1.8. The other methods' average misses were: PBE0-D3(BJ) 3.3, r²SCAN-D4 2.9, CCSD(T) 2.5 (on 131). Between like-charged cases that differ only in the ion or the ligand, the 2741 changes were off by 67% of their measured mean size, and 92% of the 1754 of a power of ten or more had the right sign. Within one oxidation state, the 2708 changes were off by 67% of their measured mean size, and 92% of the 1736 of a power of ten or more had the right sign. The check of ωB97M-V, whose marks were 2 powers of ten, 50% and 85%, was missed. For the 80 with a ligand that we class, like this one, as binding by three or more donors, the mean error was +6.2, with a standard deviation of 4.0. For the 22 with this case's charges, the mean error was +1.6, with a standard deviation of 1.7. For the 2 with this ion, the mean error was +4.0. For the 13 with this ligand, the mean error was +1.7, with a standard deviation of 2.1.", "scatter": "Independent searches of one solute's outer waters scatter by about 6 kJ/mol, which here is a standard deviation of about 1.3 in the value.", "log₁₀ K of binding": {"ωB97M-V": 11.4, "PBE0-D3(BJ)": 13.7, "r²SCAN-D4": 14.1}, "agreement": "The 3 methods agree in sign, and span 2.7, or 24% of ωB97M-V's value. They share the structures and the model of the water, whose errors aren't in that spread."}, {"model": "with no outer waters", "equation": "[Co(H₂O)₆]³⁺ + C₄H₄O₆²⁻ ⇌ [Co(C₄H₄O₆)(H₂O)₄]⁺ + 2 H₂O", "known_error": "Against 553 binding constants that were measured, or follow from measured constants, ωB97M-V's values with no outer waters were 9.3 powers of ten off on average (185% of their mean size), with a mean error of +9.3. The other methods' average misses were: PBE0-D3(BJ) 10.0, r²SCAN-D4 10.1, LC-ωPBE-D3(BJ) 10.4, CCSD(T) 9.1 (on 188). Between like-charged cases that differ only in the ion or the ligand, the 2741 changes were off by 121% of their measured mean size, and 93% of the 1754 of a power of ten or more had the right sign. Within one oxidation state, the 2708 changes were off by 120% of their measured mean size, and 93% of the 1736 of a power of ten or more had the right sign. The check of ωB97M-V, whose marks were 2 powers of ten, 50% and 85%, was missed. For the 80 with a ligand that we class, like this one, as binding by three or more donors, the mean error was +16.8, with a standard deviation of 9.9. For the 22 with this case's charges, the mean error was +14.4, with a standard deviation of 6.3. For the 2 with this ion, the mean error was +27.5. For the 13 with this ligand, the mean error was +6.7, with a standard deviation of 3.4.", "log₁₀ K of binding": {"ωB97M-V": 27.4, "PBE0-D3(BJ)": 28.3, "r²SCAN-D4": 29.2, "LC-ωPBE-D3(BJ)": 28.3}, "agreement": "The 4 methods agree in sign, and span 1.8, or 7% of ωB97M-V's value. They share the structures and the model of the water, whose errors aren't in that spread.", "in_another_continuum": {"ωB97M-V in C-PCM": 43.6}}], "free_energy's_parts_kJ_per_mol": {"ωB97M-V energy in a vacuum": -2534.1, "ωB97M-V SMD solvation": 2403.3, "B3LYP-D4 nuclear motion, with spin and symmetry": -25.8, "total with no outer waters": -156.6, "ωB97M-V change to the model with outer waters": 91.5, "total with 12 outer waters": -65.2}, "species": [{"species": "[Co(H₂O)₆]³⁺", "spin": "singlet", "spins_tried": ["singlet", "quintet"], "coordination_number": 6, "shape": "octahedral", "bonds_to_the_centre": [{"donor": "H₂O", "B3LYP-D4_lengths_Å": [1.91, 1.91, 1.911, 1.911, 1.911, 1.911], "ωB97M-V_bond_orders": [0.37, 0.37, 0.37, 0.37, 0.37, 0.36]}], "ωB97M-V_charges_e": {"Co": 1.54, "H₂O, on average": 0.24}, "most_positive_proton": {"on": "O", "ωB97M-V_charge_e": 0.46, "B3LYP-D4_bond_length_Å": 0.976}, "ωB97M-V_levels_eV": {"highest filled": -13.419, "lowest empty": -1.628}, "ωB97M-V_dipole_D": 0.04, "ωB97M-V_SMD_solvation_energy_kJ_per_mol": -2060.3, "B3LYP-D4_zero_point_energy_kJ_per_mol": 414.8, "B3LYP-D4_symmetric_stretch_of_the_bonds_to_the_centre_cm⁻¹": 479, "symmetry_number": 24, "searched": {"relaxations by the learned potential": 660, "constitutions ranked by DFT": 13, "forms that DFT began to relax": 17}, "other_forms": [{"form": "[Co(H₂O)₆]³⁺", "spin": "quintet", "shape": "octahedral", "donors": {"H₂O": 6}, "free_energy_above_it_with_no_outer_waters_kJ_per_mol": {"ωB97M-V": 48.0, "PBE0-D3(BJ)": 7.3, "r²SCAN-D4": 40.2, "LC-ωPBE-D3(BJ)": 44.9}}], "its_clusters_with_outer_waters": [{"hydrogen_bonds_given_to_the_outer_waters": 12, "hydrogen_bonds_taken_from_them": 1, "ωB97M-V_charge_on_them_e": 1.0, "B3LYP-D4_bonds_to_the_centre_Å": {"H₂O": [1.903, 1.908, 1.917, 1.922, 1.932, 1.935]}, "ωB97M-V_chemical_potential_less_that_with_no_outer_waters_kJ_per_mol": -106.9}, {"hydrogen_bonds_given_to_the_outer_waters": 12, "hydrogen_bonds_taken_from_them": 2, "ωB97M-V_charge_on_them_e": 1.0, "B3LYP-D4_bonds_to_the_centre_Å": {"H₂O": [1.906, 1.911, 1.916, 1.928, 1.935, 1.939]}, "ωB97M-V_chemical_potential_less_that_with_no_outer_waters_kJ_per_mol": -105.2}, {"hydrogen_bonds_given_to_the_outer_waters": 12, "hydrogen_bonds_taken_from_them": 0, "ωB97M-V_charge_on_them_e": 1.06, "B3LYP-D4_bonds_to_the_centre_Å": {"H₂O": [1.906, 1.91, 1.916, 1.918, 1.925, 1.927]}, "ωB97M-V_chemical_potential_less_that_with_no_outer_waters_kJ_per_mol": -120.7}]}, {"species": "C₄H₄O₆²⁻", "spin": "singlet", "the_ligands'_movable_protons_are_on": {"alcohol O": 2}, "most_positive_proton": {"on": "O", "ωB97M-V_charge_e": 0.388, "B3LYP-D4_bond_length_Å": 0.979}, "ωB97M-V_most_negative_donor's_charge_e": -0.76, "ωB97M-V_levels_eV": {"highest filled": -9.441, "lowest empty": 1.04}, "ωB97M-V_dipole_D": 1.06, "ωB97M-V_SMD_solvation_energy_kJ_per_mol": -818.2, "B3LYP-D4_zero_point_energy_kJ_per_mol": 233.3, "symmetry_number": 2, "searched": {"relaxations by the learned potential": 220, "constitutions ranked by DFT": 2, "forms that DFT began to relax": 2}, "its_clusters_with_outer_waters": [{"hydrogen_bonds_given_to_the_outer_waters": 0, "hydrogen_bonds_taken_from_them": 10, "ωB97M-V_charge_on_them_e": -0.6, "ωB97M-V_chemical_potential_less_that_with_no_outer_waters_kJ_per_mol": -13.2}, {"hydrogen_bonds_given_to_the_outer_waters": 0, "hydrogen_bonds_taken_from_them": 9, "ωB97M-V_charge_on_them_e": -0.59, "ωB97M-V_chemical_potential_less_that_with_no_outer_waters_kJ_per_mol": -13.2}, {"hydrogen_bonds_given_to_the_outer_waters": 0, "hydrogen_bonds_taken_from_them": 9, "ωB97M-V_charge_on_them_e": -0.6, "ωB97M-V_chemical_potential_less_that_with_no_outer_waters_kJ_per_mol": -10.6}]}, {"species": "[Co(C₄H₄O₆)(H₂O)₄]⁺", "spin": "singlet", "spins_tried": ["singlet", "quintet"], "coordination_number": 6, "shape": "octahedral", "opposite_each_other": ["H₂O and H₂O", "H₂O and alcohol O of C₄H₄O₆", "H₂O and carboxyl O of C₄H₄O₆"], "bonds_to_the_centre": [{"donor": "alcohol O of C₄H₄O₆", "B3LYP-D4_lengths_Å": [1.84], "ωB97M-V_bond_orders": [0.56]}, {"donor": "carboxyl O of C₄H₄O₆", "B3LYP-D4_lengths_Å": [1.866], "ωB97M-V_bond_orders": [0.46]}, {"donor": "H₂O", "B3LYP-D4_lengths_Å": [1.92, 1.943, 1.963, 1.978], "ωB97M-V_bond_orders": [0.35, 0.31, 0.28, 0.25]}], "ωB97M-V_charges_e": {"Co": 1.46, "C₄H₄O₆": -1.15, "H₂O, on average": 0.17}, "the_ligands'_movable_protons_are_on": {"alcohol O": 1, "carboxyl O": 1}, "most_positive_proton": {"on": "O", "ωB97M-V_charge_e": 0.447, "B3LYP-D4_bond_length_Å": 0.974}, "ωB97M-V_levels_eV": {"highest filled": -10.006, "lowest empty": -0.347}, "ωB97M-V_dipole_D": 16.89, "ωB97M-V_SMD_solvation_energy_kJ_per_mol": -413.6, "B3LYP-D4_zero_point_energy_kJ_per_mol": 516.7, "symmetry_number": 1, "searched": {"relaxations by the learned potential": 696, "constitutions ranked by DFT": 88, "forms that DFT began to relax": 27}, "other_forms": [{"form": "[Co(C₄H₄O₆)(H₂O)₃]⁺", "spin": "singlet", "shape": "octahedral", "donors": {"carboxyl O of C₄H₄O₆": 2, "alcohol OH of C₄H₄O₆": 1, "H₂O": 3}, "the_ligands'_movable_protons_are_on": {"alcohol O, bound to the centre": 1, "alcohol O": 1}, "free_energy_above_it_with_no_outer_waters_kJ_per_mol": {"ωB97M-V": 13.5, "PBE0-D3(BJ)": 13.1, "r²SCAN-D4": 14.8, "LC-ωPBE-D3(BJ)": 10.1}}, {"form": "[Co(C₄H₅O₆)(OH)(H₂O)₃]⁺", "spin": "quintet", "shape": "octahedral", "donors": {"carboxyl O of C₄H₅O₆": 1, "alcohol OH of C₄H₅O₆": 1, "H₂O": 3, "OH": 1}, "the_ligands'_movable_protons_are_on": {"alcohol O, bound to the centre": 1, "alcohol O": 1, "carboxyl O": 1}, "free_energy_above_it_with_no_outer_waters_kJ_per_mol": {"ωB97M-V": 47.5, "PBE0-D3(BJ)": 12.1, "r²SCAN-D4": 45.4, "LC-ωPBE-D3(BJ)": 44.4}}], "B3LYP-D4_harmonic_wavenumbers_cm⁻¹": "7 59 65 80 106 112 146 149 164 176 188 193 196 216 232 246 269 283 304 344 364 389 422 429 449 459 476 494 519 534 584 595 609 625 640 647 693 746 763 781 793 805 846 906 913 1004 1086 1100 1126 1182 1222 1264 1304 1330 1344 1354 1422 1580 1588 1597 1600 1692 1760 3040 3052 3114 3689 3697 3703 3710 3724 3748 3770 3780 3794", "B3LYP-D4_atoms_Å": "Co 0.000 0.000 0.000; O 0.799 -0.845 1.459; C 0.843 -0.118 2.538; O 1.351 -0.502 3.586; C 0.197 1.267 2.382; O -0.416 1.391 1.131; C 1.249 2.371 2.608; O 2.307 2.225 1.675; C 0.634 3.758 2.475; O 1.075 4.597 1.714; O -0.393 3.951 3.290; H -0.546 1.356 3.195; H 1.630 2.283 3.641; O -1.688 -0.850 0.451; O 1.648 0.854 -0.490; O 0.478 -1.508 -1.189; O -0.863 0.881 -1.527; H 2.350 0.199 -0.652; H -0.127 -1.618 -1.943; H -2.265 -1.000 -0.320; H -1.587 1.468 -1.244; H 2.644 3.108 1.437; H -0.229 1.457 -1.992; H -2.182 -0.252 1.042; H 1.966 1.431 0.266; H 0.483 -2.364 -0.726; H -0.738 4.860 3.188", "its_clusters_with_outer_waters": [{"hydrogen_bonds_given_to_the_outer_waters": 8, "hydrogen_bonds_taken_from_them": 5, "ωB97M-V_charge_on_them_e": 0.44, "B3LYP-D4_bonds_to_the_centre_Å": {"alcohol O of C₄H₄O₆": [1.861], "carboxyl O of C₄H₄O₆": [1.869], "H₂O": [1.933, 1.941, 1.952, 1.964]}, "ωB97M-V_chemical_potential_less_that_with_no_outer_waters_kJ_per_mol": -49.8}], "the_first_cluster's_B3LYP-D4_atoms_Å": "Co 0.000 0.000 0.000; O 1.109 -0.941 1.175; C 1.785 -0.206 1.992; O 2.590 -0.679 2.801; C 1.498 1.297 1.884; O 0.502 1.530 0.932; C 2.779 2.076 1.532; O 3.301 1.623 0.295; C 2.489 3.572 1.445; O 2.766 4.193 0.422; O 1.959 4.077 2.522; H 1.179 1.624 2.891; H 3.516 1.929 2.342; O -1.466 -0.217 1.253; O 1.487 0.267 -1.207; O -0.482 -1.669 -0.916; O -1.127 1.005 -1.237; H 1.976 -0.600 -1.439; H -0.455 -1.591 -1.915; H -2.091 -0.926 0.963; H -2.085 0.728 -1.225; H 3.560 2.410 -0.221; H -1.131 1.959 -0.977; H -2.023 0.616 1.298; H 2.159 0.834 -0.745; H 0.141 -2.400 -0.656; H 1.751 5.085 2.458; O -3.048 -2.074 0.009; H -2.215 -2.283 -0.465; H -3.420 -2.913 0.318; O 1.416 6.586 2.474; H 1.684 6.885 1.567; H 0.458 6.730 2.525; O 0.777 0.990 -3.808; H 0.186 1.757 -3.838; H 1.042 0.911 -2.864; O 2.432 6.919 -0.014; H 2.563 5.945 0.031; H 1.813 7.060 -0.747; O -0.421 -1.428 -3.568; H -1.275 -1.523 -4.016; H -0.109 -0.503 -3.752; O 2.773 -1.901 -1.799; H 2.339 -2.583 -1.237; H 2.554 -2.174 -2.722; O -3.090 1.915 1.194; H -2.514 2.623 0.837; H -3.540 1.551 0.405; O 1.283 -3.593 -0.196; H 1.185 -4.524 -0.445; H 1.717 -3.582 0.697; O 1.898 -2.741 -4.279; H 1.012 -2.327 -4.154; H 2.276 -2.301 -5.056; O -1.021 3.431 0.021; H -0.303 2.924 0.486; H -0.631 4.261 -0.290; O -3.723 0.340 -1.088; H -4.276 0.348 -1.884; H -3.700 -0.592 -0.772; O 2.638 -3.451 2.187; H 2.238 -3.933 2.927; H 2.630 -2.506 2.465"}], "run_times": ["a search by a learned potential (OrbMol-v2, with a cheap continuum), with single points by B3LYP-D4 in C-PCM water in PySCF, 4 runs (3 to 22 atoms): 18 to 264 s each on 8 vCPUs (AMD EPYC, Intel Xeon).", "relaxation of the likeliest forms by B3LYP-D4 in C-PCM water, in PySCF, 4 runs (14 to 22 atoms): 79 to 1,758 s each on 8 vCPUs (AMD EPYC).", "a search by a learned potential (OrbMol-v2, with a cheap continuum), with single points and forces by B3LYP-D4 in C-PCM water in PySCF, 2 runs (19 to 22 atoms): 164 to 207 s each on 8 vCPUs (AMD EPYC, Intel Xeon).", "relaxation of the likeliest forms by B3LYP-D4 in C-PCM water, in PySCF (3 atoms): 17 s on 4 vCPUs (AMD EPYC).", "vibrations by B3LYP-D4 in C-PCM water, in PySCF (3 atoms): 5 s on 4 vCPUs (AMD EPYC).", "def2-TZVPD single points in PySCF, in four functionals in SMD water, and in ωB97M-V also in C-PCM and a vacuum, 11 runs (3 to 22 atoms): 11 to 911 s each on 4 vCPUs (AMD EPYC, Intel Xeon).", "vibrations by B3LYP-D4 in C-PCM water, in PySCF, 5 runs (14 to 27 atoms): 124 to 1,092 s each on 16 vCPUs (AMD EPYC, Intel Xeon).", "a search of outer waters by a learned potential (OrbMol-v2, with a cheap continuum), 7 runs (50 to 63 atoms): 927 to 1,761 s each on 32 vCPUs (AMD EPYC).", "relaxation with outer waters by B3LYP-D4 in C-PCM water, in PySCF, 6 runs (50 to 55 atoms): 909 to 1,268 s each on 16 vCPUs (AMD EPYC, Intel Xeon).", "vibrations with outer waters by B3LYP-D4 in C-PCM water, in PySCF, 16 runs (50 to 63 atoms): 1,319 to 3,535 s each on 32 vCPUs (AMD EPYC, Intel Xeon).", "def2-TZVPD single points in PySCF, in three functionals in SMD water, 6 runs (50 to 55 atoms): 1,059 to 1,646 s each on 16 vCPUs (AMD EPYC, Intel Xeon).", "a search by a learned potential (OrbMol-v2, with a cheap continuum), with single points by B3LYP-D4 in C-PCM water in PySCF (14 atoms): 129 s on 16 vCPUs (AMD EPYC).", "a search by a learned potential (OrbMol-v2, with a cheap continuum), with single points and forces by B3LYP-D4 in C-PCM water in PySCF, 2 runs (30 atoms): 1,667 to 3,746 s each on 16 vCPUs (AMD EPYC).", "relaxation of the likeliest forms by B3LYP-D4 in C-PCM water, in PySCF, 3 runs (27 to 30 atoms): 903 to 4,379 s each on 16 vCPUs (AMD EPYC).", "a search by a learned potential (OrbMol-v2, with a cheap continuum and a closed-shell stand-in for the centre), with single points and forces by B3LYP-D4 in C-PCM water in PySCF (30 atoms): 2,095 s on 16 vCPUs (Intel Xeon).", "def2-TZVPD single points in PySCF, in four functionals in SMD water, and in ωB97M-V also in C-PCM and a vacuum, 7 runs (24 to 30 atoms): 882 to 1,519 s each on 8 vCPUs (AMD EPYC, Intel Xeon).", "vibrations by B3LYP-D4 in C-PCM water, in PySCF (27 atoms): 1,119 s on 32 vCPUs (AMD EPYC).", "relaxation with outer waters by B3LYP-D4 in C-PCM water, in PySCF (63 atoms): 1,229 s on 32 vCPUs (AMD EPYC).", "def2-TZVPD single points in PySCF, in three functionals in SMD water (63 atoms): 2,585 s on 32 vCPUs (AMD EPYC)."]}